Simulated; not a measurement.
{"material": "amorphous B₆₅Al₃₅ oxide", "nominal_atomic_percent": {"Al": 14.0, "B": 26.0, "O": 60.0}, "how_its_cells_were_made": "The learned potential PET-MAD-S 1.6 cooled 6 melts of about 100 atoms (starting temperature 3100 to 3500 K) at 87 to 97 K/ps, with its pressure corrected to DFT's, to 45% of their starting temperature, and then to 300 K in a few ps. VASP, in r²SCAN+rVV10 without spin, then relaxed each glass's atoms and volume at 0 K. Springs kept the hot anions from pairing. So fast a quench leaves more disorder than a real glass has, and the composition may really crystallise or unmix.", "cell": "Number 6 of 6. One cell's values scatter about the glass's.", "atoms_in_the_cell": {"Al": 14, "B": 26, "O": 60}, "structure": {"method": "A learned potential's quench, last relaxed in r²SCAN+rVV10 by our DFT code.", "cubic_cell_side_angstrom": 10.672, "positions_angstrom": {"Al": [[8.18, 7.74, 10.61], [6.77, 8.4, 8.23], [0.51, 4.1, 1.66], [2.79, 2.28, 0.38], [8.67, 5.64, 2.84], [4.22, 9.31, 7.77], [10.64, 1.26, 5.38], [4.47, 7.75, 10.51], [1.33, 1.54, 8.13], [8.96, 1.58, 7.38], [10.13, 7.19, 4.66], [2.58, 8.55, 2.26], [7.36, 5.47, 5.39], [4.8, 3.74, 4.51]], "B": [[9.08, 9.5, 6.19], [6.26, 10.1, 1.41], [2.48, 0.27, 5.87], [2.77, 3.73, 8.54], [8.38, 10.52, 9.68], [10.3, 8.13, 1.93], [2.42, 6.03, 9.45], [9.66, 5.31, 10.04], [1.65, 6.31, 3.42], [6.64, 3.04, 6.58], [5.5, 7.78, 5.5], [5.61, 0.99, 7.24], [0.32, 7.21, 9.34], [3.71, 9.31, 4.59], [3.18, 2.57, 6.39], [7.97, 5.75, 8.38], [1.38, 9.41, 8.68], [9.28, 2.92, 3.37], [8.59, 9.84, 1.28], [6.55, 5.89, 0.88], [6.93, 3.41, 3.26], [3.75, 5.68, 2.84], [3.99, 10.37, 0.62], [7.53, 10.28, 3.31], [7.03, 10.11, 5.82], [4.82, 4.2, 0.99]], "O": [[0.9, 8.46, 1.93], [9.37, 0.2, 6.14], [6.16, 4.59, 0.83], [6.15, 4.04, 5.74], [2.98, 6.95, 10.23], [9.61, 4.04, 2.59], [4.89, 0.23, 8.05], [1.35, 0.27, 5.2], [0.42, 8.52, 9.14], [7.78, 5.57, 7.09], [3.49, 10.01, 5.82], [7.49, 9.81, 4.59], [3.0, 3.65, 7.19], [7.22, 9.16, 1.08], [7.97, 2.51, 3.35], [8.71, 10.22, 2.65], [8.37, 0.79, 8.73], [10.44, 4.63, 0.17], [4.03, 5.21, 4.06], [5.67, 2.98, 3.22], [3.7, 8.99, 0.94], [2.91, 6.86, 2.84], [4.01, 5.13, 1.65], [3.07, 4.86, 9.19], [7.75, 9.32, 6.79], [9.82, 6.77, 9.98], [5.18, 8.55, 9.14], [8.71, 4.87, 9.16], [8.74, 0.16, 0.29], [2.58, 9.02, 8.19], [8.97, 5.89, 4.68], [3.0, 9.63, 3.52], [1.16, 6.91, 4.51], [7.99, 9.19, 9.38], [1.16, 6.21, 8.92], [1.18, 5.3, 2.71], [0.0, 2.07, 7.07], [10.21, 2.29, 4.1], [9.71, 7.26, 2.85], [7.43, 6.89, 9.02], [7.91, 6.23, 1.17], [4.32, 3.1, 0.45], [6.23, 0.45, 6.1], [5.78, 6.94, 0.58], [7.95, 2.74, 6.6], [9.82, 8.52, 5.75], [2.22, 2.63, 9.21], [3.71, 2.57, 5.19], [6.34, 10.59, 2.69], [9.44, 8.65, 0.96], [5.7, 2.35, 7.34], [5.33, 10.6, 0.56], [2.64, 1.33, 6.85], [0.95, 0.02, 8.71], [5.46, 8.3, 6.81], [6.36, 6.86, 5.12], [1.52, 2.79, 1.36], [4.65, 8.34, 4.57], [3.02, 0.55, 0.38], [7.2, 4.78, 3.46]]}}, "density": {"method": "The volume that VASP's r²SCAN+rVV10 gave after the learned potential's quench.", "known_error": "It was 4% from the measured density (root mean square) in 45 oxide glasses and dense films.", "g_per_cm3": 2.21}, "thermal_conductivity": {"method": "Calculated by the harmonic theory of Allen and Feldman, in r²SCAN+rVV10 without spin, by our plane-wave PAW DFT code. That relaxed the cell's atoms again at its volume, to 0.003 eV/Å, and found its force constants by perturbation theory, at 500 eV and Γ. They were interpolated to 4×4×4 wavevectors, with the long-ranged forces of the Born charges. A mode's diffusivity sums its couplings to the others by the heat flux, and we gave that sum's delta function a Gaussian's standard deviation of 1.9 meV, which is four spacings of the lower half of the modes. The modes have Bose–Einstein statistics, and the structure is frozen at every temperature. Anharmonicity, the long free paths of sound waves, any electrons' heat and a film's interfaces are left out.", "known_error": "It usually reads low, and it failed its check on films. For about 55 bulk oxide glasses at room temperature, it gave a median 0.8 of the measured value, and 0.65 to 1.1 for eight in ten. About a quarter of those were measured as diffusivities, which we multiplied by our own heat capacities. For 19 oxide and nitride films the median was 0.8 too, but that range was 0.5 to 1.6, and it predicted the changes between one laboratory's films no better than assuming none. In–Zn and In–Ga–Zn oxides read 0.45 to 0.75, and no oxide of Hf or Zr could be checked. Other temperatures are nearly unchecked, and the cold values can be much lower still, as Si₃N₄'s was at 100 K.", "at_300_k_w_per_m_k": 0.761, "along_x_y_and_z_at_300_k_w_per_m_k": [0.823, 0.733, 0.726], "by_temperature_w_per_m_k": {"100 K": 0.369, "150 K": 0.512, "200 K": 0.618, "250 K": 0.698, "300 K": 0.761, "400 K": 0.85, "500 K": 0.911, "600 K": 0.953}}, "dielectric_response": {"method": "Perturbation theory in r²SCAN+rVV10 by our DFT code, on a shifted 2×2×2 mesh, with the ions' part from the harmonic modes at Γ. One soft mode can dominate that part in a cell.", "known_error": "These weren't themselves checked against measurements. In 356 oxide cells both constants were a median 2% above those of a method in VASP, whose static constant erred by about 25% against measured oxides. That one was 1.6 to 1.8 times too high for five of nine films with much La or Zr, and only 0.4 to 0.6 of the four highest measured constants, those of Nb₂O₅, SrTa₂O₆, LaLuO₃ and a bismuth borate.", "electronic_dielectric_constant": 2.31, "static_dielectric_constant": 4.58, "mean_born_charges_e": {"Al": 2.78, "B": 2.18, "O": -1.6}}, "run_times": ["r²SCAN+rVV10 relaxation, perturbation theory with a field and Allen–Feldman sums in our DFT code (100 atoms): 381 s on 16 vCPUs (AMD EPYC)."]}